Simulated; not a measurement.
{"property": "binding of a point defect to a dislocation", "host": "BAs", "host_structure": "zinc-blende", "dislocation": "90° Shockley partial", "burgers_vector": "1/6⟨112⟩, 1.95 Å long", "line": "⟨110⟩", "glide_plane": "{111}", "core": "As core", "form": "glide set, with the double-period reconstruction", "defect": "Se in place of As", "series": ["Substitutes for As, and its vacancy, at the 90° Shockley partial (As core; double period) in BAs, by defect", "Se in place of As at the dislocations of BAs, by dislocation"], "definition": "The defect's energy in the perfect crystal less that at its best place found at the core, each over the same cell without it, so that a positive value means attraction. The defect is defined by the atoms added and removed, and may take any shape. The main value has the Fermi level 15% of the way up each method's own gap, which is about as near to the middle as the clean cores stay neutral in both r²SCAN and HSE06, and on each side the charge that HSE06 makes stable there, among those found. The cores' own bands keep their filling.", "cell": "A periodic cell of 576 atoms, 13.5 Å long along the line, has two straight dislocations of opposite sign, joined by a ribbon of intrinsic stacking fault. Each lies 17 Å from the nearest other, and the cell was strained to cancel its mean stress, except along the line. The two cores are chemically unlike, and can carry opposite charges, which shifts each one's electrostatic potential. One dislocation takes the defect.", "method": "Plane-wave PAW DFT in our DFT code, at 0 K, with no vibrations or spin–orbit coupling. Every run has a cutoff of 330 eV (the middle of its fade, and below the program's default for many elements), with our DFT code's larger frozen core for As, and Gaussian smearing of 0.01 eV. r²SCAN relaxed the structures, at its own lattice. The values in HSE06 and a dielectric-dependent r²SCAN hybrid (10.7% exact exchange, which is 1/ε∞ in r²SCAN) are single points on those. Each supercell's energy follows our DFT code's search for lower electronic states, magnetic ones included. The reference is a perfect supercell of 576 atoms with the same length along the line. Forces are under 0.02 eV/Å, at the k-point (¼, ¼, ¼). Charged cells have Kumagai and Oba's correction, with r²SCAN's static permittivity (a mean of 9.4), and the two cells are aligned by the potential at the atoms farthest from the cores. A charge counts only where our own test finds its carriers bound to the defect, and not spread through the cell or along a core. A carrier that only a hybrid's own relaxation would trap is missed.", "search": "At the core the learned potential PET-MAD made 64 relaxations, from unlike sites and from random leaps. At each charge of the main search another learned potential relaxed 44 starts. DFT relaxed 44 structures: the lowest of those and some sites picked for their strain or bonding, and at other charges its own lowest and some with a bond opened, and some for their likeness to the crystal's best, and some in or beside the form in which the clean core traps a pair of carriers. The perfect crystal was searched likewise, with 3 in DFT.", "known_errors": "This kind of calculation missed its small check against measurements. In Si, r²SCAN binds neutral O 44% and neutral B 90% more strongly than measured, and neutral Au 53% more weakly, though measurements average over sites. A weaker check of sites, mostly against images of nitride alloys, passed with 9 of 10: in eight cases in GaN, AlN and diamond (four from one experiment) r²SCAN puts the solute on the observed side of the core, as its size alone would, and in GaN it picks the dislocation that gathers more Al, but not the one that gathers more Mg. Binding energies in other hosts, and the charge levels, are unchecked. In 15 repeats, a cell with 1.8 times the atoms changed r²SCAN's binding by 0.025 eV (3%) on average, and by up to 0.08 eV (20%) for a charged dopant in GaAs. In 5, a longer line changed it by 0.016 eV (1%) on average. In 29 random cases, two searches from different seeds, one twice as wide and neither with exchanges of atoms, gave main values within 0.05 eV in 25. For a vacancy and an interstitial in SiC they differed by 0.6 and 0.7 eV (19 and 66%). In 6 cases the energy at some charge differed by over 0.1 eV, so the other charges and the levels are less sure. On 67 bindings in 14 semiconductors, r²SCAN in VASP differed by 0.024 eV (2%) on average, and at most by 0.18 eV (43%), for Cu in InP. That leaves out five in which VASP ended in another spin state, and those in which it gave no value. In 58 tests of r²SCAN, PBEsol and RPBE on small cells, these settings gave forces within 0.5% of those at 600 eV with the default cores.", "doubts": ["A charged defect's binding here includes the electrostatic potential of a charged line, which depends on the distance to the other core, and in a real crystal on its screening.", "Some of these results are doubtful; see the notes after them."], "charge": {"at_the_core": -1, "in_the_perfect_crystal": 1}, "binding_energy_eV": {"r²SCAN": 1.32, "HSE06": 0.75, "dielectric-dependent r²SCAN hybrid": 0.91}, "agreement": "All find attraction. They span 0.57 eV, or 57% of their mean size.", "by_charge": {"+1": {"r²SCAN at the core": "4 B at 2.05–2.10 Å, 0.0 μB, and metastable, as freeing carriers to a band gains 1.17 eV", "r²SCAN in the perfect crystal": "4 B at 2.12 Å, 0.0 μB"}, "0": {"r²SCAN at the core": "4 B at 2.06–2.09 Å, 1.0 μB, and metastable, as freeing carriers to a band gains 1.32 eV", "r²SCAN in the perfect crystal": "leaves electrons in a band"}, "−1": {"r²SCAN at the core": "3 B at 2.06–2.07 Å, 0.0 μB", "r²SCAN in the perfect crystal": "leaves electrons in a band"}, "−2": {"r²SCAN at the core": "3 B at 2.07 Å, 1.0 μB, but not stable while the clean core is neutral, so the core itself may hold these carriers", "r²SCAN in the perfect crystal": "not calculated"}, "−3": {"r²SCAN at the core": "3 B at 2.06–2.07 Å, 0.0 μB, but not stable while the clean core is neutral, so the core itself may hold these carriers", "r²SCAN in the perfect crystal": "not calculated"}}, "charge_levels": {"about": "Transitions between the charges that count, in eV above the perfect crystal's valence edge, so with no shallow, hydrogen-like ones. HSE06 has only the charges that r²SCAN makes stable, or nearly so, in or near its gap, at the core or in the crystal. The core's are given only within the window in which the clean core stays neutral, as judged by the clean array's bands and by opening a bond to trap two carriers. Here it's narrowed by a deeper trap, which separate runs found by relaxing a guest's charged form without the guest.", "r²SCAN": {"crystal's_gap": 1.4, "in_the_perfect_crystal": "none found", "window": [0.11, 0.23], "at_the_core": "none found", "binding_eV_with_the_Fermi_level_at_the_window's_ends": [1.12, 1.36]}, "HSE06": {"crystal's_gap": 1.84, "in_the_perfect_crystal": "none found", "window": [0.13, 0.6], "at_the_core": "none found", "binding_eV_with_the_Fermi_level_at_the_window's_ends": [0.46, 1.4]}}, "by_place": {"about": "r²SCAN's binding at each unlike place that it relaxed, with the charge +1 there and in the perfect crystal. It leaves out 5 where the defect didn't hold that charge or the other dislocation changed, which may be lower.", "columns": ["x from the core's middle (Å)", "y", "the clean site's volume (% over the crystal's)", "nearest atoms", "binding (eV)"], "rows": [[-7.7, 7.6, 0.3, "4 B at 2.12–2.13 Å", 0.0, "between the dislocations"], [-1.7, -3.6, -6.0, "4 B at 2.05–2.10 Å", -0.27], [-2.9, 2.0, 5.2, "4 B at 2.12–2.30 Å", -0.31], [3.3, 2.1, 4.7, "4 B at 2.14–2.19 Å", -0.34], [0.4, 2.0, 9.5, "4 B at 2.15–2.28 Å", -0.4]]}, "structures_in_r²SCAN": {"about": "Of the main states. Atoms are given in Å from the guest, with z along the line, and at the core y normal to {111}. The crystal's nearest neighbours are 2.07 Å apart. A Löwdin charge depends on its basis, and suits only a comparison of the two places.", "clean_core": {"period_ang": 6.77, "in_6.77_ang_of_line": {"rings_of_3_4_5_or_7_atoms": {"5": 4, "7": 8}, "atoms_without_their_four_usual_neighbours": {"As bonded to 1 As and 3 B": 4}}, "shortest_and_longest_bonds_ang": {"B–As": [2.02, 2.24], "As–As": [2.54, 2.55]}, "least_and_greatest_bond_angle_deg": [94, 134]}, "at_the_core": {"ang_from_the_core's_middle": 1.0, "side": "the extra half-plane's (compressed)", "clean_site's_Voronoi_volume_percent_over_the_crystal's": 9.6, "clean_site's_neighbours": {"As": 1, "B": 3}, "electron's_potential_energy_at_the_clean_site_over_the_far_atoms'_eV": -0.85, "nearest_atoms": "3 B at 2.06–2.07 Å", "ang_off_its_site": 0.53, "host_atoms_that_moved_over_0.3_bonds": 4, "Lowdin_charge_e": 0.46, "moment_added_to_the_cell_muB": 0.0, "charge_correction_eV": 0.09, "atoms": ["Se 0.00 0.00 0.00", "B -0.87 0.78 -1.70", "B -0.20 -2.05 0.07", "B -0.89 0.80 1.69", "As 2.44 -0.01 -1.61", "As 2.43 -0.03 1.95", "As 0.12 -0.05 3.21", "As -2.84 0.14 -1.60", "As 0.74 -2.75 -1.62", "B 3.18 0.78 0.15", "As -0.40 2.84 -1.61", "As -2.83 0.14 1.79", "As -0.39 2.85 1.75", "As 0.73 -2.78 1.76", "As 0.03 -0.03 -3.41", "As -2.13 -2.67 0.10", "B 2.64 -2.04 -1.58"]}, "in_the_perfect_crystal": {"nearest_atoms": "4 B at 2.12 Å", "ang_off_its_site": 0.0, "host_atoms_that_moved_over_0.3_bonds": 0, "Lowdin_charge_e": 0.71, "moment_added_to_the_cell_muB": 0.0, "charge_correction_eV": 0.1, "atoms": ["Se 0.00 0.00 0.00", "B 0.00 -2.12 0.00", "B -1.00 0.71 -1.73", "B 2.00 0.71 0.00", "B -1.00 0.71 1.73", "As 0.98 -2.77 1.70", "As 0.01 -0.01 -3.39", "As 0.98 -2.77 -1.70", "As -0.98 2.78 -1.69", "As -1.97 -2.77 0.00", "As 0.01 -0.01 3.39", "As -2.94 -0.01 -1.69", "As 2.94 -0.01 1.70", "As -0.98 2.78 1.69", "As -2.94 -0.01 1.69", "As 2.94 -0.01 -1.70", "As 1.95 2.78 0.00"]}}, "notes_on_the_results": {"doubts": ["With the guest replaced by As again, with or without one displaced atom put back on its site, the dislocation relaxed up to 0.07 eV below the clean cell in r²SCAN. In every method such a fall is taken off the binding of each state whose core has changed in that way, which for the main one is 0.07 eV in r²SCAN, 0.07 eV in HSE06 and 0.07 eV in the dielectric-dependent r²SCAN hybrid. A state that is only about halfway there is unsure by the whole fall, and a level includes any difference between its two charges' falls.", "Atoms over two bonds from the defect moved by up to 1.0 Å, so the core has shifted or been rebuilt, and the value holds for one defect in each 14 Å of line."]}, "run_times": ["r²SCAN relaxation of the host alone in the dipole's cell, with a search for lower electronic states, in our DFT code (576 atoms): 20 s on one H100.", "a search of a defect's sites and shapes, with the learned potential PET-MAD, 2 runs (576 atoms): 175 to 348 s each on 16 vCPUs (AMD EPYC, AMD EPYC 9755).", "r²SCAN relaxation of the defect in the dipole's cell, with a search for lower electronic states, in our DFT code, 44 runs (576 atoms): 22 to 56 s each on one H100.", "relaxations with a learned potential, and not DFT, 8 runs (576 atoms): 4 to 11 s each on one shared H100.", "r²SCAN relaxation of the host after the guest has left, in the dipole's cell, with a search for lower electronic states, in our DFT code, 10 runs (576 atoms): 22 to 29 s each on one H100.", "HSE06 single point of the defect in the dipole's cell, with a search for lower electronic states, in our DFT code, 4 runs (576 atoms): 39 to 40 s each on one H100.", "HSE06 single point of the host alone in the dipole's cell, with a search for lower electronic states, in our DFT code (576 atoms): 34 s on one H100.", "HSE06 single point of the host after the guest has left, in the dipole's cell, with a search for lower electronic states, in our DFT code (576 atoms): 34 s on one H100.", "r²SCAN relaxation of carriers that the clean core traps, in the dipole's cell, with a search for lower electronic states, in our DFT code, 2 runs (576 atoms): 22 s each on one H100.", "HSE06 single point of carriers that the clean core traps, in the dipole's cell, with a search for lower electronic states, in our DFT code (576 atoms): 34 s on one H100.", "dielectric-dependent r²SCAN hybrid single point of the defect in the dipole's cell, with a search for lower electronic states, in our DFT code (576 atoms): 50 s on one H100.", "dielectric-dependent r²SCAN hybrid single point of the host alone in the dipole's cell, with a search for lower electronic states, in our DFT code (576 atoms): 42 s on one H100.", "dielectric-dependent r²SCAN hybrid single point of the host after the guest has left, in the dipole's cell, with a search for lower electronic states, in our DFT code (576 atoms): 42 s on one H100.", "r²SCAN relaxation of the host alone in the perfect supercell, with a search for lower electronic states, in our DFT code (576 atoms): 20 s on one H100.", "r²SCAN relaxation of the defect in the perfect supercell, with a search for lower electronic states, in our DFT code, 3 runs (576 atoms): 24 to 43 s each on one H100.", "HSE06 single point of the defect in the perfect supercell, with a search for lower electronic states, in our DFT code (576 atoms): 41 s on one H100.", "HSE06 single point of the host alone in the perfect supercell, with a search for lower electronic states, in our DFT code (576 atoms): 38 s on one H100.", "dielectric-dependent r²SCAN hybrid single point of the defect in the perfect supercell, with a search for lower electronic states, in our DFT code (576 atoms): 54 s on one H100.", "dielectric-dependent r²SCAN hybrid single point of the host alone in the perfect supercell, with a search for lower electronic states, in our DFT code (576 atoms): 47 s on one H100."]}